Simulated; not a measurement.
{"formula": "CrNiPd14", "space_group": "Amm2", "property": "relaxed structure and formation energy", "method": {"name": "r²SCAN", "program": "dft", "known_error": "On magnetic metals in our tests, it missed measured formation enthalpies by 0.08 eV per atom and volumes by 2% on average. Its competing phases and elements may have used any of our builds. Put on one zero, their energies agreed within 0.13 meV per atom in nine of ten, but about one magnetic run in fifty ended in another state."}, "notes": ["A learned potential took the relaxation's first steps, and DFT finished it. No distortion of lower symmetry was looked for, except any that an order of spins or orbitals brings, so the crystal may be unstable against one.", "The hull is built from a list of measured and predicted phases of these elements, in the same method. Most of those were relaxed by a learned potential and then loosely by DFT, which in a few left the potential's cell as it was.", "In our tests the cohesive energies of 22 transition metals missed by 0.4 eV per atom on average, and a compound carries its elements' errors in proportion.", "The states at the Fermi level are averaged over about 0.1 eV.", "A label such as Pd1 counts that element's sites, in the structure's order.", "Our list of phases has no other structure of this formula, so none was compared.", "r²SCAN puts the magnetic metals Cr, Fe and Co too low in energy beside many of their compounds, so one that has been made can seem unstable, most of all where that element is among its competing phases. In our tests, the formation energies of CoSb, Co₂P, Zr₂Co, HfCo₂, FeGe, FeSi and Cr₃Si lay about 0.1 to 0.2 eV per atom above measured ones, but those of Pt's alloys with Cr or Fe (CrPt₃, FePt, FePt₃ and Fe₃Pt) lay about as far below.", "r²SCAN can give a metal moments that are too large, or that the real one lacks, and can choose the wrong order."], "structure": {"cell": {"a": 8.988, "b": 5.546, "c": 9.453}, "sites": [["Cr", "2a", 0, 0, 0], ["Ni", "2a", 0, 0, 0.5052], ["Pd", "2b", 0.5, 0, 0.1522], ["Pd", "2b", 0.5, 0, 0.6519], ["Pd", "4c", 0.248, 0, 0.3236], ["Pd", "4c", 0.2493, 0, 0.8236], ["Pd", "4d", 0, 0.2496, 0.2524], ["Pd", "4e", 0.5, 0.2495, 0.4029], ["Pd", "8f", 0.2392, 0.2511, 0.0707]], "relaxed_in": "r²SCAN", "before_relaxation": {"source": "a calculated one from the Alexandria database", "space_group": "Amm2", "cell": {"a": 9.071, "b": 5.581, "c": 9.559}, "sites": [["Cr", "2a", 0, 0, 0], ["Ni", "2a", 0, 0, 0.4998], ["Pd", "2b", 0.5, 0, 0.1607], ["Pd", "2b", 0.5, 0, 0.6606], ["Pd", "4c", 0.2467, 0, 0.3319], ["Pd", "4c", 0.2474, 0, 0.8316], ["Pd", "4d", 0, 0.2497, 0.254], ["Pd", "4e", 0.5, 0.2495, 0.4116], ["Pd", "8f", 0.2393, 0.25, 0.0787]]}}, "values": {"formation_energy_eV_per_atom": -0.018, "energy_above_hull_meV_per_atom": 32, "cohesive_energy_eV_per_atom": 4.11, "band_gap_eV": 0.0, "states_at_fermi_level_per_eV_per_atom": 1.15, "unenhanced_sommerfeld_coefficient_mJ_per_K2_per_mol_of_atoms": 2.71, "density_g_per_cm3": 11.28, "volume_Å3_per_atom": 14.73, "magnetic_order": "ferrimagnetic", "kind_of_order_is_decided_in_this_method": true, "net_moment_μB_per_formula_unit": 1.31, "dimensions_of_bonding": 3, "is_polar": true, "nearest_neighbours_Å": {"Ni–Pd": 2.63, "Cr–Pd": 2.65, "Pd–Pd": 2.71}, "neighbours": {"Cr": "10 Pd at 2.65 to 2.79 Å and 2 Ni at 2.77 Å [anticuboctahedron]", "Ni": "10 Pd at 2.63 to 2.81 Å and 2 Cr at 2.77 Å [anticuboctahedron]", "Pd1, Pd2 and Pd6": "12 Pd at 2.73 to 2.83 Å [anticuboctahedron]", "Pd3": "11 Pd at 2.71 to 2.79 Å and 1 Ni at 2.81 Å [cuboctahedron]", "Pd4": "11 Pd at 2.72 to 2.78 Å and 1 Cr at 2.79 Å [cuboctahedron]", "Pd5": "8 Pd at 2.71 to 2.78 Å, 2 Ni at 2.72 and 2.76 Å and 2 Cr at 2.72 and 2.76 Å [anticuboctahedron]", "Pd7": "1 Ni at 2.63 Å, 1 Cr at 2.65 Å and 10 Pd at 2.71 to 2.83 Å [cuboctahedron]"}, "lowest_mixture_of_other_formulas": [{"formula": "CrPd8", "space_group": "I4/mmm", "share_of_atoms": 0.562, "formation_energy_eV_per_atom": -0.078, "structure_is_from": "OQMD"}, {"formula": "NiPd3", "space_group": "P4/mmm", "share_of_atoms": 0.25, "formation_energy_eV_per_atom": -0.023, "structure_is_by_analogy": true}, {"formula": "Pd", "share_of_atoms": 0.188}], "energy_above_that_mixture_meV_per_atom": 32}, "notes_on_the_results": {"notes": ["The formation energy is relative to antiferromagnetic bcc Cr, ferromagnetic fcc Ni and fcc Pd (ferromagnetic in r²SCAN, unlike the real metal; the moments lower that metal by about 10 meV per Pd atom)."]}, "run_times": {"relaxation_and_ground_state": ["The learned potential PET-OMat, first guess at the structure, which DFT may not use (16 atoms): 6 s on 4 vCPUs (AMD EPYC).", "r²SCAN single point (16 atoms, 48 k-points, spin-polarised): 2.5 min on 4 vCPUs (AMD EPYC).", "r²SCAN relaxation, 2 runs (16 atoms, 180 k-points, spin-polarised, 5 steps): 65 to 96 s each on 16 vCPUs (Intel Xeon).", "r²SCAN single point, 16 runs (spin-polarised): from 34 s (16 atoms, 180 k-points, light settings) to 6.1 min (32 atoms, 128 k-points, light settings) on 16 vCPUs, summing to 43 min.", "r²SCAN single point with band energies (16 atoms, 1,008 k-points, bands at 188 k-points, spin-polarised): 5.1 min on 16 vCPUs (Intel Xeon).", "Together these used 14 vCPU-hours."]}}